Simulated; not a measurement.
{"formula": "CaMn3(CO3)4", "space_group": "R32", "property": "Raman spectrum", "method": {"name": "harmonic modes at Γ, from force constants by displacements in r²SCAN+U, and Born charges and Raman tensors by perturbation theory in PBEsol, with Placzek's formula for a powder's areas at 532 nm and 300 K, off resonance", "program": "The DFT code, with our own scripts for the modes, their symmetries and their areas", "known_error": "In our tests on 11 magnets with a gap, ten of them with a U, half of 62 measured Raman lines were met within 1.2%, and nine in ten within 3.8%."}, "notes": ["Strongest means of largest area. Widths aren't calculated, and a narrow line may stand taller.", "At third order the DFT code takes a magnet only in a GGA without a U, whose gap is usually far too narrow, and the response may then be several times too large. So the lines' areas, the permittivity and any longitudinal frequency are unsettled, and nothing that rests on them counts as a value.", "Only a few kinds of bond are examined in naming a mode's motion, so it may also stretch others.", "The magnetic order has less symmetry than the atoms, and the modes are averaged over its domains, so any splitting that it causes is left out.", "Scattering by magnons is left out.", "Wavevectors q are in the reciprocal axes of the conventional cell. After ≡ comes the shortest equivalent one.", "The remaining notes are on the crystal's structure and ground state.", "In our tests on oxides of divalent Mn or Ni, the gap in r²SCAN with a U was mostly too narrow, by up to 1.8 eV.", "r²SCAN+U can choose the wrong magnetic order, or give one to a crystal that really has none."], "caution": "Some of these results are doubtful; see the notes after them.", "structure": {"cell": {"a": 9.734, "c": 8.09}, "sites": [["Ca", "3a", 0, 0, 0], ["Mn", "9d", 0.534, 0, 0], ["C", "3b", 0, 0, 0.5], ["C", "9e", 0.4629, 0, 0.5], ["O", "9e", 0.5949, 0, 0.5], ["O", "9e", 0.868, 0, 0.5], ["O", "18f", -0.0008, 0.2003, 0.8244]], "relaxed_in": "r²SCAN+U (U = 1.7 eV on Mn)", "starting_structure": "a calculated one from the Alexandria database"}, "values": {"lines_allowed_by_symmetry": 26, "strongest_line_cm-1": null, "strongest_line_percent_of_area": null, "strongest_line_efficiency_1e-9_per_cm_per_sr": null, "total_efficiency_1e-9_per_cm_per_sr": null, "lines": [{"frequency_cm-1": 84, "symmetry": "E", "area_percent_of_strongest": null, "kinetic_energy_and_motion": "O 44%, Mn 30%, Ca 26%"}, {"frequency_cm-1": 106, "symmetry": "E", "area_percent_of_strongest": null, "kinetic_energy_and_motion": "O 52%, Mn 30%; shifts CO₃ groups"}, {"frequency_cm-1": 119, "symmetry": "A1", "area_percent_of_strongest": null, "kinetic_energy_and_motion": "Mn 57%, O 34%"}, {"frequency_cm-1": 141, "symmetry": "E", "area_percent_of_strongest": null, "kinetic_energy_and_motion": "O 60%, Mn 28%"}, {"frequency_cm-1": 175, "symmetry": "E", "area_percent_of_strongest": null, "kinetic_energy_and_motion": "O 56%, Mn 38%"}, {"frequency_cm-1": 185, "symmetry": "E", "area_percent_of_strongest": null, "kinetic_energy_and_motion": "Mn 58%, O 36%"}, {"frequency_cm-1": 210, "symmetry": "E", "area_percent_of_strongest": null, "kinetic_energy_and_motion": "O 56%, Ca 32%"}, {"frequency_cm-1": 237, "symmetry": "A1", "area_percent_of_strongest": null, "kinetic_energy_and_motion": "O 59%, Mn 36%"}, {"frequency_cm-1": 239, "symmetry": "E", "area_percent_of_strongest": null, "kinetic_energy_and_motion": "O 84%"}, {"frequency_cm-1": 278, "symmetry": "E", "area_percent_of_strongest": null, "kinetic_energy_and_motion": "O 66%, Mn 18%; stretches Mn–O"}, {"frequency_cm-1": 307, "symmetry": "E", "area_percent_of_strongest": null, "kinetic_energy_and_motion": "O 70%, Mn 19%; stretches Mn–O"}, {"frequency_cm-1": 322, "symmetry": "E", "area_percent_of_strongest": null, "kinetic_energy_and_motion": "O 80%; turns CO₃ groups"}, {"frequency_cm-1": 334, "symmetry": "E", "area_percent_of_strongest": null, "kinetic_energy_and_motion": "O 76%, Mn 17%; stretches Mn–O"}, {"frequency_cm-1": 366, "symmetry": "A1", "area_percent_of_strongest": null, "kinetic_energy_and_motion": "O 89%; turns CO₃ groups"}, {"frequency_cm-1": 689, "symmetry": "E", "area_percent_of_strongest": null, "kinetic_energy_and_motion": "O 92%; bends CO₃ groups"}, {"frequency_cm-1": 703, "symmetry": "A1", "area_percent_of_strongest": null, "kinetic_energy_and_motion": "O 92%; bends CO₃ groups"}, {"frequency_cm-1": 709, "symmetry": "E", "area_percent_of_strongest": null, "kinetic_energy_and_motion": "O 91%; bends CO₃ groups"}, {"frequency_cm-1": 728, "symmetry": "E", "area_percent_of_strongest": null, "kinetic_energy_and_motion": "O 91%; bends CO₃ groups"}, {"frequency_cm-1": 852, "symmetry": "E", "area_percent_of_strongest": null, "kinetic_energy_and_motion": "C 77%, O 23%; bends CO₃ groups"}, {"frequency_cm-1": 1099, "symmetry": "A1", "area_percent_of_strongest": null, "kinetic_energy_and_motion": "O 100%; stretches C–O symmetrically"}, {"frequency_cm-1": 1101, "symmetry": "E", "area_percent_of_strongest": null, "kinetic_energy_and_motion": "O 100%; stretches C–O symmetrically"}, {"frequency_cm-1": 1110, "symmetry": "A1", "area_percent_of_strongest": null, "kinetic_energy_and_motion": "O 100%; stretches C–O symmetrically"}, {"frequency_cm-1": 1423, "symmetry": "E", "area_percent_of_strongest": null, "kinetic_energy_and_motion": "C 74%, O 26%; stretches C–O antisymmetrically"}, {"frequency_cm-1": 1445, "symmetry": "E", "area_percent_of_strongest": null, "kinetic_energy_and_motion": "C 73%, O 27%; stretches C–O antisymmetrically"}, {"frequency_cm-1": 1463, "symmetry": "A1", "area_percent_of_strongest": null, "kinetic_energy_and_motion": "C 74%, O 26%; stretches C–O antisymmetrically"}, {"frequency_cm-1": 1472, "symmetry": "E", "area_percent_of_strongest": null, "kinetic_energy_and_motion": "C 73%, O 27%; stretches C–O antisymmetrically"}], "optical_modes_by_where_symmetry_allows_them": {"Raman": "7A1", "infrared": "12A2", "Raman and infrared": "19E"}, "mean_electronic_permittivity_in_PBEsol": null}, "ground_state": {"method": "r²SCAN+U", "program": "dft", "energy_above_hull_meV_per_atom": 15, "magnetic_order": "antiferromagnetic"}, "notes_on_the_results": {"notes": ["By the unsettled areas, the line of largest area, at 1110 cm⁻¹ and of symmetry A1, has an efficiency of 461 × 10⁻⁹ per cm and steradian, and 53% of the area of all the transverse lines. Together, they have 864 × 10⁻⁹ per cm and steradian.", "In the vibration at 1110 cm⁻¹, with the largest move of an atom taken as 0.1 Å, the first-order changes of length include +0.04 to +0.10 Å for C–O (1.28 to 1.29 Å long), −0.06 to −0.03 Å for Mn–O (2.14 to 2.21 Å long, and changing most at 2.19) and −0.02 Å for Ca–O (2.42 Å long).", "For the three strongest lines by the unsettled areas, the sites with at least 15% of the kinetic energy are: O2 (59%) and O3 (27%) in the A1 line at 1110 cm⁻¹; Mn (57%) and O3 (22%) in the A1 line at 119 cm⁻¹; O3 (29%), O2 (26%) and Mn (18%) in the E line at 278 cm⁻¹. An element's sites are numbered in the structure's order.", "With a least direct gap of only 2.11 eV in PBEsol, the Raman strengths are rough, and in our test a gap of 1.2 eV gave ZnO the wrong strongest line. They grow fast as a gap narrows, so any error in the gap shows in them, and a laser of 2.33 eV that is near the real gap, or above it, gives other strengths, by resonance.", "The lowest frequency is too near zero to tell whether the crystal would distort, since for such a vibration a real one under 60 cm⁻¹ can't be told from an imaginary one.", "Polar modes are given at their transverse frequencies, with only the Raman area that is scattered within about 15 cm⁻¹ of those. Their longitudinal and oblique waves scatter at other frequencies, up to 1571 cm⁻¹, and are left out of the lines, the total and the shares.", "An imaginary mode, A2 at 29i cm⁻¹, isn't Raman-active, and so isn't among the lines.", "Its harmonic spectrum, by frozen waves, has a mode of 56i cm⁻¹ at q = (0, 1/2, 1) ≡ (1/2, 1/2, 0), so the crystal may distort at 0 K, and all of this is for the undistorted structure."]}, "run_times": {"this_property": ["r²SCAN+U finite-difference Γ-point phonons with their ground state (40 atoms, 20 k-points, spin-polarised): 20 min on 16 vCPUs (Intel Xeon).", "PBEsol single point (40 atoms, 20 k-points, spin-polarised): 35 s on 4 vCPUs (Intel Xeon).", "PBEsol single point (40 atoms, 108 k-points, spin-polarised): 53 s on 16 vCPUs (Intel Xeon).", "PBEsol DFPT Raman tensors and χ⁽²⁾ with their ground state (40 atoms, 36 k-points, 4×4×4 k-mesh for the field's response in a reduced basis, spin-polarised): 47 min on 16 vCPUs (Intel Xeon).", "PBEsol DFPT permittivity and Born charges with their ground state (40 atoms, 20 k-points, further k-points of its own for the field's response, spin-polarised): 1.9 min on 16 vCPUs (Intel Xeon).", "PBEsol single point with band energies, 3 runs (40 atoms, 108 k-points, spin-polarised): from 43 s (bands at 20 k-points) to 4.3 min (bands at 80 k-points) on 16 vCPUs, summing to 6.2 min.", "Together these used 20 vCPU-hours."]}}